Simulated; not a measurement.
{"what": "the C 1s and Si 2p XPS lines at a defect", "defect": "interstitial H", "place": "1.1 Å into the amorphous SiO₂ from interface 1, the Si face, (0001), of 4H-SiC under nitrided SiO₂", "stack": "nitrided SiO₂ on the polar faces of 4H-SiC", "series": ["XPS lines: interstitial H in a stack of nitrided SiO₂ on the polar faces of 4H-SiC, by its depth at interface 1, the Si face, (0001), of 4H-SiC under nitrided SiO₂"], "model": "The clean cell has 283 atoms and is 11.1 × 11.1 Å in the plane. It repeats 15 Å of 4H-SiC and 12 Å of amorphous SiO₂, with no vacuum. In the plane the 4H-SiC has r²SCAN's lattice constant (a = 3.078 Å). The film is one small, fully bonded network of about 2.3 g/cm³, which stands in for the glass. It has five N atoms near interface 1, but its band edges and permittivity are taken as the pure oxide's. Interface 1 has six Si–O and five Si–N bonds to the film, with one C adatom on three Si. Interface 2 has three C–Si and three C–O bonds to the film, with eight threefold N atoms in place of C. The cell is one of 48 networks that were annealed by switching bonds under a model of springs, with three H atoms on chosen sorts of site. The learned potential PET-MAD relaxed the lowest, and r²SCAN chose among eight for a low energy, a clean gap, a small field in the channel and a usual density. The cell was aged until 47 anneals and pushes with PET-MAD proposed nothing that r²SCAN put 0.01 eV lower. r²SCAN then relaxed its atoms and its period. A real interface has many local structures, and this is only one.", "method": "XPS binding energies by ΔSCF in VASP 6.6.1, with plane waves to 420 eV and PAW potentials, in the screened hybrid HSE06, the meta-GGA r²SCAN and the GGA PBEsol, each self-consistent. A binding energy is the total energy with one core electron taken from one atom, less the ground state's, with the atoms held. The valence electrons relax about the hole. The hole is spherical and has no spin, and the other core electrons are frozen, so there are no multiplets, spin–orbit splittings, satellites or widths. The structures were relaxed beforehand in our DFT code's HSE06. The runs have the one k-point (¼, ¼, ¼). The electron leaves the cell, and the hole's periodic images are removed by this study's own solution of Komsa and Pasquarello's model, with the layers' calculated optical permittivities. That leaves a lone hole at its nearest interface, with the thick layer on each side going on for ever, and with any layer of under 8.5 Å between them as it is. No layer has free carriers. The defect has the lowest form that a search found near its site, from starts that were built by rule or proposed by learned potentials. It's named as it was built, and its bonds show what it became. Only a few of the added and near atoms have a hole. Most near ones were picked for a bond to an added atom or for the largest change of their potential in our DFT code, so they aren't typical. Each charge has the spin that a search for lower electronic states found in our DFT code, and keeps it with the hole. Of the charges that stayed at the defect, those given are up to three that HSE06 has lowest as the Fermi level crosses the gap of 4H-SiC, with the one at its top, and the neutral one of a bare O vacancy. None under −4 was tried, and those over +4 only for some impurities and added protons. The defect's own images are removed by that model too, with static permittivities, and its cell is lined up with the clean stack at the far atoms. The PAW files are C, H, N, O and Si_GW. VASP's warning from BRMIX comes once, as a charged cell's run starts from neutral atoms' densities, and is harmless there. Where mixing didn't settle, a run went on by direct minimisation, and any error from FEXCP is that first try's.", "known_errors": "Against measurements, this study's HSE06 values (r²SCAN's at metals) were off on average by 0.32 eV (28.4%) in 55 shifts of atoms at interfaces or defects (with the right sign in 50 of the 51 of 0.3 eV or more), 0.33 eV (12.1%) in 16 shifts between layers (with the right sign in 16 of the 16 of 0.3 eV or more) and 0.42 eV (42% of a typical shift of 1 eV) in 38 lines counted from another element's or from a metal's Fermi level. Our marks are 25% with nine right signs in ten for each of the first two groups, and 0.5 eV for the third. By those, the first misses. Without GeO₂'s values, whose miss led us to change Ge's PAW file, the first group was 0.29 eV (26.6%) off, and the first misses. 49 more measured values have no calculated one. A measured peak's assignment to a bonding is itself often inferred, and some were measured on another shell, as Ga's and Ge's 3d. Of the shifts in the first two groups, Si's 36 were 0.20 eV (10.8%) off. As a test of the frozen core, HSE06's shifts between gas molecules were set against all-electron ΔSCF in PySCF: C 1s was, on average over 6 shifts, 0.09 eV (2%) off, mostly too large; Si 2p was, on average over 5 shifts, 0.26 eV (12%) too large. In r²SCAN, a cell of twice the area moved six shifts in three clean stacks by up to 0.04 eV (4% of a shift of 1 eV), and a 4 × 4 mesh of k-points by up to 0.01. A shift between two layers includes this model's interface dipole. Its error can only be judged from the band offsets, which have the functional's own error too. Over this study's defects the size checks average 0.02, 0.03 and 0.07 eV at charges 0, ±1 and ±2 (about 9, 3 and 6% of the initial-state changes), though far-reaching forms have none. At ±3 and ±4, where few have one, the correction for the defect's images averages 0.4 eV (25%). No higher charge has one, so those are the least sure. ", "notes": ["An unpaired electron splits the lines of the atoms that it lies on, and the values are of the mean."], "conventions": "A shift is positive where the binding energy is higher, and counts from a layer's mean line in the clean stack: C 1s and Si 2p from that of the 4H-SiC. A mean line is that of the layer's regular inner atoms, with their mean initial state and the mean screening of up to three of them. A shift's initial-state part is that of the core's Kohn–Sham level in the ground state, and its final-state part is the rest, which comes from how the hole is screened. Each binding energy is calculated as a difference from the same line in a gas, and put on an absolute scale by the measured C 1s at 290.91 eV in CH₄ (as given in Huang, J. Chem. Theory Comput., 20, 7990, 2024) and Si 2p at 107.3 eV in SiH₄ (as given in Ozaki, arXiv:1607.05544, 2016). A shift uses no measured value. The valence edge of 4H-SiC is its bulk's, at the layer's middle in the clean stack, in each functional's own bands, and a crystal's includes spin–orbit coupling. Its distance from this cell's last filled level is our DFT code's, with r²SCAN's for PBEsol. A measurement from the Fermi level is higher by that level's height over the edge. An IAO charge is an atom's charge in our DFT code's intrinsic atomic orbitals, in HSE06, without the hole. Atoms keep their numbers in the clean stack. A depth counts from the plane that divides two layers, which an interface's own atoms can lie on either side of. Interface 1 is the Si face, (0001), of 4H-SiC under nitrided SiO₂. Interface 2 is the C face, (000-1), of 4H-SiC under nitrided SiO₂. Added atoms follow the last. A change is an atom's binding energy with the defect, less its own in the clean stack. Places in Å count from the defect's centre, with z across the layers. A size check is what a cell of twice the area, relaxed again, would add to a line's initial-state part, going by the potential at that atom in our DFT code's HSE06. The values don't include it.", "mean_lines_of_the_clean_stack": [{"line": "Si 2p", "layer": "4H-SiC", "inner_atoms": 60, "of_which_a_hole_counts_in_the_mean": 1, "shift_eV": "the zero", "Si 2p binding energy from the valence edge of 4H-SiC, eV": {"HSE06": 99.23, "r²SCAN": 99.57, "PBEsol": 99.78}, "standard_deviation_of_their_initial_state_shifts_in_PBEsol_eV": 0.13, "slope_of_the_layer's_initial_state_shifts_along_z_in_PBEsol_eV_per_nm": -0.12, "part of the line that is screening by the other layers, in the continuum model, eV": 0.04}, {"line": "C 1s", "layer": "4H-SiC", "inner_atoms": 60, "of_which_a_hole_counts_in_the_mean": 1, "shift_eV": "the zero", "C 1s binding energy from the valence edge of 4H-SiC, eV": {"HSE06": 281.51, "r²SCAN": 281.8, "PBEsol": 282.26}, "standard_deviation_of_their_initial_state_shifts_in_PBEsol_eV": 0.09, "slope_of_the_layer's_initial_state_shifts_along_z_in_PBEsol_eV_per_nm": -0.12, "part of the line that is screening by the other layers, in the continuum model, eV": 0.04}, {"line": "Si 2p", "layer": "amorphous SiO₂", "inner_atoms": 17, "of_which_a_hole_counts_in_the_mean": 3, "shift_eV": {"HSE06": 2.66, "r²SCAN": 2.72, "PBEsol": 2.51}, "Si 2p binding energy from the valence edge of 4H-SiC, eV": {"HSE06": 101.89, "r²SCAN": 102.29, "PBEsol": 102.29}, "standard_deviation_of_their_initial_state_shifts_in_PBEsol_eV": 0.18, "slope_of_the_layer's_initial_state_shifts_along_z_in_PBEsol_eV_per_nm": -0.11, "part of the line that is screening by the other layers, in the continuum model, eV": -0.16}], "the_same_atoms_in_the_clean_stack": [{"atom": "C181", "place": "0.5 Å into the amorphous SiO₂ from interface 1", "bonds_angstrom": {"H182": 1.088, "Si166": 1.983, "Si178": 2.012, "Si168": 2.013}, "iao_charge": -0.79, "C 1s shift, eV": {"HSE06": 0.48, "r²SCAN": 0.48, "PBEsol": 0.39}, "parts_of_PBEsol's_shift_eV": {"initial_state": 0.58, "final_state": -0.19}}, {"atom": "Si166", "place": "0.8 Å into the 4H-SiC from interface 1", "bonds_angstrom": {"C152": 1.845, "C151": 1.925, "C159": 1.935, "C181": 1.983}, "iao_charge": 1.0, "Si 2p shift, eV": {"HSE06": 0.03, "r²SCAN": 0.02, "PBEsol": 0.03}, "parts_of_PBEsol's_shift_eV": {"initial_state": 0.01, "final_state": 0.02}}, {"atom": "C152", "place": "1.8 Å into the 4H-SiC from interface 1", "bonds_angstrom": {"Si137": 1.723, "Si168": 1.838, "Si178": 1.842, "Si166": 1.845}, "iao_charge": -1.12, "C 1s shift, eV": {"HSE06": -1.33, "r²SCAN": -1.29, "PBEsol": -1.23}, "parts_of_PBEsol's_shift_eV": {"initial_state": -1.41, "final_state": 0.18}}], "with_the_defect": [{"charge": "+1", "net_spin_moment_mu_B": 0, "Fermi levels at which our DFT code's HSE06 has it lowest of the charges that stayed at the defect, in eV over the valence edge of 4H-SiC where that layer comes nearest, in a gap of 3.13 eV": [0.0], "place": "1.1 Å into the amorphous SiO₂ from interface 1", "new_bonds_angstrom": {"C181–H284": 1.1}, "broken_bonds_angstrom": {"Si178–C181": 3.25}, "atoms_with_a_hole": [{"atom": "C181", "which": "bonded to the added H", "place": "0.7 Å into the amorphous SiO₂ from interface 1", "bonds_angstrom": {"H182": 1.085, "H284": 1.098, "Si166": 1.962, "Si168": 1.986}, "iao_charge": -0.81, "C 1s shift, eV": {"HSE06": 0.95, "r²SCAN": 0.98, "PBEsol": 0.79}, "parts_of_PBEsol's_shift_eV": {"initial_state": 0.51, "final_state": 0.28}, "change_eV": {"HSE06": 0.47, "r²SCAN": 0.51, "PBEsol": 0.4}, "parts_of_PBEsol's_change_eV": {"initial_state": -0.07, "final_state": 0.47}, "size_check_eV": 0.01}, {"atom": "Si166", "which": "2.5 Å from the defect's centre", "place": "0.7 Å into the 4H-SiC from interface 1", "bonds_angstrom": {"C152": 1.873, "C151": 1.893, "C159": 1.953, "C181": 1.962}, "iao_charge": 1.05, "Si 2p shift, eV": {"HSE06": 0.7, "r²SCAN": 0.67, "PBEsol": 0.63}, "parts_of_PBEsol's_shift_eV": {"initial_state": 0.61, "final_state": 0.02}, "change_eV": {"HSE06": 0.67, "r²SCAN": 0.65, "PBEsol": 0.6}, "parts_of_PBEsol's_change_eV": {"initial_state": 0.59, "final_state": 0.01}, "size_check_eV": 0.01}, {"atom": "C152", "which": "2.7 Å from the defect's centre", "place": "1.6 Å into the 4H-SiC from interface 1", "bonds_angstrom": {"Si178": 1.785, "Si137": 1.827, "Si168": 1.868, "Si166": 1.873}, "iao_charge": -1.09, "C 1s shift, eV": {"HSE06": 0.29, "r²SCAN": 0.29, "PBEsol": 0.24}, "parts_of_PBEsol's_shift_eV": {"initial_state": 0.18, "final_state": 0.06}, "change_eV": {"HSE06": 1.62, "r²SCAN": 1.58, "PBEsol": 1.48}, "parts_of_PBEsol's_change_eV": {"initial_state": 1.59, "final_state": -0.11}, "size_check_eV": 0.02}], "near_atoms_angstrom": {"H284": [0.0, 0.0, 0.0], "C181": [0.74, -0.7, -0.41], "H182": [1.22, -1.21, 0.42], "O282": [-1.25, 1.95, 0.73], "Si166": [-0.16, -1.69, -1.85], "Si168": [1.72, 0.23, -1.86], "C152": [0.09, -0.05, -2.72], "Si178": [-1.16, 1.16, -2.29], "Si211": [0.05, 2.79, 1.32], "O268": [-3.27, -1.23, -0.28], "N189": [1.06, 3.35, 0.01], "O234": [0.57, 2.19, 2.76], "C155": [2.24, 2.03, -2.37], "C159": [-1.92, -2.26, -2.47], "Si171": [1.0, 3.29, -1.76], "C153": [-0.73, 2.9, -2.44], "C160": [-2.86, 0.64, -2.54]}, "PBEsol's initial-state changes of the near atoms' lines, with no hole, eV": {"C181 1s": -0.07, "O282 1s": 0.63, "Si166 2p": 0.59, "Si168 2p": 0.58, "C152 1s": 1.59, "Si178 2p": 1.09, "Si211 2p": 0.41, "O268 1s": 0.44, "N189 1s": 0.37, "O234 1s": 0.37, "C155 1s": 0.49, "C159 1s": 0.5, "Si171 2p": 0.5, "C153 1s": 0.64, "C160 1s": 0.63}}, {"charge": "0", "net_spin_moment_mu_B": 1, "hirshfeld_spins_in_dft's_HSE06": {"Si168": 0.53}, "place": "1.1 Å into the amorphous SiO₂ from interface 1", "new_bonds_angstrom": {"C181–H284": 1.1}, "broken_bonds_angstrom": {"Si168–C181": 3.11}, "atoms_with_a_hole": [{"atom": "C181", "which": "bonded to the added H", "place": "0.7 Å into the amorphous SiO₂ from interface 1", "bonds_angstrom": {"H182": 1.081, "H284": 1.097, "Si166": 1.937, "Si178": 1.976}, "iao_charge": -0.81, "C 1s shift, eV": {"HSE06": 0.11, "r²SCAN": 0.16, "PBEsol": 0.03}, "parts_of_PBEsol's_shift_eV": {"initial_state": -0.28, "final_state": 0.31}, "change_eV": {"HSE06": -0.37, "r²SCAN": -0.31, "PBEsol": -0.36}, "parts_of_PBEsol's_change_eV": {"initial_state": -0.86, "final_state": 0.5}, "size_check_eV": 0.0}, {"atom": "Si166", "which": "2.5 Å from the defect's centre", "place": "0.7 Å into the 4H-SiC from interface 1", "bonds_angstrom": {"C152": 1.862, "C159": 1.901, "C181": 1.937, "C151": 1.948}, "iao_charge": 1.02, "Si 2p shift, eV": {"HSE06": -0.05, "r²SCAN": -0.05, "PBEsol": -0.04}, "parts_of_PBEsol's_shift_eV": {"initial_state": -0.12, "final_state": 0.08}, "change_eV": {"HSE06": -0.08, "r²SCAN": -0.07, "PBEsol": -0.07}, "parts_of_PBEsol's_change_eV": {"initial_state": -0.13, "final_state": 0.06}, "size_check_eV": 0.01}, {"atom": "C152", "which": "2.7 Å from the defect's centre", "place": "1.6 Å into the 4H-SiC from interface 1", "bonds_angstrom": {"Si137": 1.787, "Si178": 1.855, "Si168": 1.856, "Si166": 1.862}, "iao_charge": -1.09, "C 1s shift, eV": {"HSE06": -0.73, "r²SCAN": -0.72, "PBEsol": -0.68}, "parts_of_PBEsol's_shift_eV": {"initial_state": -0.78, "final_state": 0.1}, "change_eV": {"HSE06": 0.59, "r²SCAN": 0.58, "PBEsol": 0.56}, "parts_of_PBEsol's_change_eV": {"initial_state": 0.63, "final_state": -0.07}, "size_check_eV": 0.01}], "near_atoms_angstrom": {"H284": [0.0, 0.0, 0.0], "C181": [-0.98, -0.28, -0.41], "H182": [-1.66, -0.46, 0.41], "Si166": [-0.62, -1.52, -1.85], "Si178": [-1.35, 1.03, -1.84], "Si168": [1.59, 0.5, -1.99], "C152": [-0.05, 0.03, -2.72], "O282": [-1.6, 2.17, 0.91], "Si211": [-0.24, 2.97, 1.37], "N189": [0.78, 3.48, 0.05], "O237": [2.75, -2.31, -0.21], "O234": [0.3, 2.37, 2.8], "O254": [3.06, 0.63, 2.0], "C151": [0.7, -2.88, -2.3], "O264": [1.65, -1.31, 3.12], "O268": [-3.67, -1.13, -0.3], "C153": [-1.01, 2.91, -2.33]}, "PBEsol's initial-state changes of the near atoms' lines, with no hole, eV": {"C181 1s": -0.86, "Si166 2p": -0.13, "Si178 2p": -0.06, "Si168 2p": -0.37, "C152 1s": 0.63, "O282 1s": -0.02, "Si211 2p": -0.01, "N189 1s": 0.04, "O237 1s": 0.01, "O234 1s": -0.01, "O254 1s": -0.01, "C151 1s": 0.07, "O264 1s": -0.01, "O268 1s": -0.07, "C153 1s": 0.11}}, {"charge": "−1", "net_spin_moment_mu_B": 0, "place": "0.7 Å into the amorphous SiO₂ from interface 1", "new_bonds_angstrom": {"Si166–H284": 1.48, "C181–Si211": 1.98}, "broken_bonds_angstrom": {"Si166–C181": 3.29}, "atoms_with_a_hole": [{"atom": "C181", "which": "2.9 Å from the defect's centre", "place": "0.9 Å into the amorphous SiO₂ from interface 1", "bonds_angstrom": {"H182": 1.094, "Si211": 1.985, "Si178": 2.011, "Si168": 2.022}, "iao_charge": -0.87, "C 1s shift, eV": {"HSE06": -0.73, "r²SCAN": -0.72, "PBEsol": -0.7}, "parts_of_PBEsol's_shift_eV": {"initial_state": -0.69, "final_state": -0.01}, "change_eV": {"HSE06": -1.21, "r²SCAN": -1.19, "PBEsol": -1.09}, "parts_of_PBEsol's_change_eV": {"initial_state": -1.26, "final_state": 0.17}, "size_check_eV": -0.04}, {"atom": "Si166", "which": "bonded to the added H", "place": "0.8 Å into the 4H-SiC from interface 1", "bonds_angstrom": {"H284": 1.48, "C152": 1.866, "C151": 1.881, "C159": 1.882}, "iao_charge": 0.91, "Si 2p shift, eV": {"HSE06": -0.61, "r²SCAN": -0.6, "PBEsol": -0.58}, "parts_of_PBEsol's_shift_eV": {"initial_state": -0.81, "final_state": 0.23}, "change_eV": {"HSE06": -0.64, "r²SCAN": -0.62, "PBEsol": -0.61}, "parts_of_PBEsol's_change_eV": {"initial_state": -0.82, "final_state": 0.21}, "size_check_eV": 0.06}, {"atom": "C152", "which": "2.8 Å from the defect's centre", "place": "1.5 Å into the 4H-SiC from interface 1", "bonds_angstrom": {"Si137": 1.807, "Si178": 1.861, "Si168": 1.864, "Si166": 1.866}, "iao_charge": -1.09, "C 1s shift, eV": {"HSE06": -1.0, "r²SCAN": -0.98, "PBEsol": -0.92}, "parts_of_PBEsol's_shift_eV": {"initial_state": -1.06, "final_state": 0.14}, "change_eV": {"HSE06": 0.33, "r²SCAN": 0.32, "PBEsol": 0.32}, "parts_of_PBEsol's_change_eV": {"initial_state": 0.35, "final_state": -0.03}, "size_check_eV": 0.02}], "near_atoms_angstrom": {"H284": [0.0, 0.0, 0.0], "Si166": [0.06, -0.01, -1.48], "H182": [0.48, 1.79, 0.64], "C151": [1.39, -1.25, -1.97], "C159": [-1.65, -0.48, -2.11], "C152": [0.5, 1.66, -2.2], "C181": [0.76, 2.74, 0.18], "O268": [-2.92, 0.56, 0.18], "O251": [-2.37, -1.98, 0.17], "Si178": [-0.55, 2.94, -1.34], "Si175": [-2.9, 0.77, -1.46], "Si168": [2.02, 2.3, -1.34], "Si180": [-2.11, -2.17, -1.46], "Si172": [0.93, -2.98, -1.34], "N185": [0.95, -3.28, 0.39], "O237": [3.4, -0.63, 0.22], "Si167": [3.1, -0.7, -1.4]}, "PBEsol's initial-state changes of the near atoms' lines, with no hole, eV": {"Si166 2p": -0.82, "C151 1s": -0.65, "C159 1s": -0.61, "C152 1s": 0.35, "C181 1s": -1.26, "O268 1s": -0.32, "O251 1s": -0.41, "Si178 2p": -0.41, "Si175 2p": -0.27, "Si168 2p": -0.41, "Si180 2p": -0.4, "Si172 2p": -0.49, "N185 1s": -0.67, "O237 1s": -0.34, "Si167 2p": -0.3}}], "agreement_of_the_functionals_on_the_changes": {"margin": 0.1, "all methods": {"on_each_atom's_sign": {"agree": 8, "disagree": 0, "too_close_to_tell": 1}, "on_each_pair's_order": {"agree": 33, "disagree": 0, "too_close_to_tell": 3}}, "r²SCAN against HSE06": {"on_each_atom's_sign": {"agree": 8, "disagree": 0, "too_close_to_tell": 1}, "on_each_pair's_order": {"agree": 34, "disagree": 0, "too_close_to_tell": 2}, "mean_difference": 0.00778, "mean_absolute_difference_as_percent_of_the_mean_size": 3.8, "mean_absolute_difference_in_changes_between_atoms_as_percent_of_their_mean_size": 3.8}, "PBEsol against HSE06": {"on_each_atom's_sign": {"agree": 8, "disagree": 0, "too_close_to_tell": 1}, "on_each_pair's_order": {"agree": 34, "disagree": 0, "too_close_to_tell": 2}, "mean_difference": -0.0167, "mean_absolute_difference_as_percent_of_the_mean_size": 8.2, "mean_absolute_difference_in_changes_between_atoms_as_percent_of_their_mean_size": 8.7}}, "median minutes for one hole on 32 CPUs, with each functional starting from the last one's orbitals": {"PBEsol": 3.3, "r²SCAN": 4.1, "HSE06": 20.4}, "run_times": ["single points of the ground state in VASP, in PBEsol, then r²SCAN, then HSE06, 4 runs (283 to 284 atoms): 1,873 to 4,209 s each on 32 vCPUs (AMD EPYC, Intel Xeon).", "single points with a core hole in VASP, in PBEsol, then r²SCAN, then HSE06, 17 runs (283 to 284 atoms): 1,239 to 3,583 s each on 32 vCPUs (AMD EPYC, Intel Xeon)."]}